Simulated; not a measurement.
{"formula": "RbTaB2O6", "space_group": "Pmn2_1", "property": "refractive index and optical absorption", "method": {"name": "r²SCAN by independent particles, moved to HSE06's gap, without excitons, local fields, phonons or spin–orbit coupling", "program": "dft", "known_error": "In our tests on 54 crystals with direct gaps over 1.2 eV, it missed the refractive index measured below the gap by 3% on average, while Abbe numbers were about a quarter too high, and absorption near the edge was often only half the measured."}, "notes": ["The onsets share the error of HSE06's gap. In our tests on 35 oxides of early transition metals to which it gave over 4 eV, HSE06's gap was always wider than the measured one, mostly an edge of absorption, by 1.0 eV on average.", "The remaining notes are on the crystal's structure and ground state.", "In a wide-gap oxide of Ti, V, Nb, Ta, Mo or W, the gap in r²SCAN is typically 0 to 15% below the measured edge of absorption, by our tests."], "caution": "Some of these results are doubtful; see the notes after them.", "structure": {"cell": {"a": 7.492, "b": 3.905, "c": 9.556}, "sites": [["Rb", "2a", 0, 0.0475, 0], ["Ta", "2a", 0, 0.3527, 0.3947], ["B", "4b", 0.1652, 0.5158, 0.682], ["O", "2a", 0, 0.545, 0.7492], ["O", "2a", 0, 0.8788, 0.3956], ["O", "4b", 0.1813, 0.3945, 0.55], ["O", "4b", 0.1906, 0.3779, 0.2553]], "relaxed_in": "r²SCAN", "starting_structure": "a calculated one from the Materials Project"}, "values": {"refractive_index_at_long_wavelengths": 1.73, "electronic_permittivity": 2.99, "refractive_index_at_589_nm": 1.75, "refractive_index_at_589_nm_by_polarisation": {"along a": 1.74, "along b": 1.78, "along c": 1.75}, "birefringence_at_long_wavelengths": 0.032, "birefringence_at_589_nm": 0.039, "abbe_number": 39, "onset_of_direct_absorption_at_1_per_μm_eV": 5.8, "onset_above_band_gap_eV": 0.64, "onset_of_direct_absorption_at_10_per_μm_eV": 6.1, "direct_absorption_at_589_nm_per_μm": 0, "efficiency_of_an_ideal_solar_cell_0.5_μm_thick_by_direct_absorption_percent": 0.0}, "ground_state": {"method": "r²SCAN", "program": "dft", "energy_above_hull_meV_per_atom": 0, "magnetic_order": "none"}, "notes_on_the_results": {"notes": ["Every transition is moved up by 1.09 eV, which makes the least direct gap 5.46 eV, as in HSE06. The band gap in HSE06 is 5.16 eV, and without phonons nothing is absorbed between the two.", "The transition across r²SCAN's least direct gap, at Γ, is weak: its Kane energy 2|p|²/m is 0.01 eV, as a mean over polarisations (0.00 along a, 0.00 along b and 0.03 along c). The first transition at that point whose mean Kane energy is 1 eV or more lies 0.64 eV higher.", "Direct absorption that is under 1 per μm, but can still matter in a thick piece, begins at the least direct gap of 5.46 eV.", "Some polarisation reaches 1 per μm at 5.71 eV, and at 5.85 eV all of them do, a spread of 0.13 eV. By axis, it is first reached at 5.71 eV along a, 5.82 eV along b and 5.85 eV along c.", "Up to 12 eV, the mean ε₂, smoothed by 0.1 eV, has peaks of 4.4 at 6.8 eV and 2.8 at 10.6 eV.", "Spin–orbit coupling, which is left out, narrows the least direct gap by 0.06 eV, and may move the onsets by as much."]}, "run_times": {"this_property": ["HSE06 single point with band energies (20 atoms, 30 k-points, bands at 7 k-points): 21 s on 16 vCPUs (AMD EPYC).", "r²SCAN single point with independent-particle optics (20 atoms, 60 k-points, 30-point k-mesh for the optics, 135 bands, k·p interpolation between the k-points): 2.5 min on 4 vCPUs (Intel Xeon).", "r²SCAN single point with independent-particle optics (20 atoms, 60 k-points, 1 k-point for the optics, 45 empty bands): 52 s on 4 vCPUs (Intel Xeon).", "Together these used 19 vCPU-minutes."]}}